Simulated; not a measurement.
{"formula": "RbKCa2As2", "space_group": "P4mm", "property": "relaxed structure and formation energy", "method": {"name": "r²SCAN+rVV10", "program": "dft"}, "notes": ["A learned potential took the relaxation's first steps, and DFT finished it. No distortion of lower symmetry was looked for, except any that an order of spins or orbitals brings, so the crystal may be unstable against one.", "The hull is built from a list of measured and predicted phases of these elements, in the same method. Most of those were relaxed by a learned potential and then loosely by DFT, which in a few left the potential's cell as it was.", "A label such as As1 counts that element's sites, in the structure's order.", "The formation energy is relative to bcc Rb, bcc K, fcc Ca and grey As.", "Our list of phases has no other structure of this formula, so none was compared.", "The gap in r²SCAN+rVV10 is typically 20 to 30% too narrow, by our tests."], "values": {"formation_energy_eV_per_atom": -1.038, "energy_above_hull_meV_per_atom": 2, "cohesive_energy_eV_per_atom": 3.09, "band_gap_eV": 1.83, "gap_is_direct": false, "least_direct_gap_eV": 2.03, "density_g_per_cm3": 2.92, "volume_Å3_per_atom": 33.61, "magnetic_order": "none", "dimensions_of_bonding": 3, "is_polar": true, "nearest_neighbours_Å": {"Ca–As": 2.94, "K–As": 3.37, "Rb–As": 3.4}, "neighbours": {"Rb": "5 As (1 at 3.40 and 4 at 3.87 Å) and 4 Ca at 3.86 Å [1 more As at 4.36 Å]", "K": "5 As (1 at 3.37 and 4 at 3.88 Å) and 4 Ca at 3.87 Å [1 more As at 4.40 Å]", "Ca": "4 As (2 at 2.94 and 2 at 2.95 Å) [CaAs₄ tetrahedron, angles 105 to 120°]", "As1": "4 Ca at 2.94 Å, 1 Rb at 3.40 Å and 4 K at 3.88 Å [distorted AsCa₄Rb square pyramid]", "As2": "4 Ca at 2.95 Å, 1 K at 3.37 Å and 4 Rb at 3.87 Å"}, "shortest_distances_of_other_pairs_Å": {"Ca–Ca": 3.6}, "lowest_mixture_of_other_formulas": [{"formula": "KCaAs", "space_group": "P4/nmm", "share_of_atoms": 0.5, "formation_energy_eV_per_atom": -1.036, "structure_is_by_analogy": true}, {"formula": "RbCaAs", "space_group": "P4/nmm", "share_of_atoms": 0.5, "formation_energy_eV_per_atom": -1.045, "structure_is_from": "the Materials Project"}], "energy_above_that_mixture_meV_per_atom": 2}, "structure": {"cell": {"a": 5.097, "c": 7.761}, "sites": [["Rb", "1a", 0, 0, 0], ["K", "1b", 0.5, 0.5, 0.2517], ["Ca", "2c", 0.5, 0, 0.6266], ["As", "1a", 0, 0, 0.4381], ["As", "1b", 0.5, 0.5, 0.818]], "relaxed_in": "r²SCAN+rVV10", "before_relaxation": {"source": "a calculated one from the Open Quantum Materials Database", "space_group": "P4mm", "cell": {"a": 5.16, "c": 7.866}, "sites": [["Rb", "1a", 0, 0, 0], ["K", "1b", 0.5, 0.5, 0.252], ["Ca", "2c", 0.5, 0, 0.6254], ["As", "1a", 0, 0, 0.4384], ["As", "1b", 0.5, 0.5, 0.8142]]}}, "notes_on_the_results": {"notes": ["Through its 4 As, Ca shares edges with 4 Ca, and corners with 4 Ca (Ca–As–Ca 120°). That count leaves out Rb and K.", "No moments survive from a start with parallel spins.", "The band gap is indirect, from M to Γ. The least direct gap lies at Γ."], "on_the_method": {"known_error": "On compounds with a large volume per atom in our tests, it missed measured formation enthalpies by 0.06 eV per atom and volumes by 1.7% on average. Its competing phases and elements may have used any of our builds. Put on one zero, their energies agreed within 0.13 meV per atom in nine of ten, but about one magnetic run in fifty ended in another state."}}, "run_times": {"relaxation_and_ground_state": ["The learned potential PET-MAD, first guess at the structure, which DFT may not use (6 atoms): 15 s on 4 vCPUs (AMD EPYC).", "r²SCAN+rVV10 single point, 2 runs (6 atoms): 9 s (192 k-points) and 14 s (75 k-points, spin-polarised) on 4 vCPUs (Intel Xeon).", "r²SCAN+rVV10 relaxation (6 atoms, 75 k-points, 5 steps): 17 s on 4 vCPUs (Intel Xeon).", "r²SCAN+rVV10 single point with band energies, 2 runs (6 atoms, 75 k-points): 10 s (bands at 6 k-points) and 13 s (bands at 39 k-points) on 4 vCPUs (Intel Xeon).", "Together these used 5.2 vCPU-minutes."]}}